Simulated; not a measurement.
{"formula": "MgTi2O5", "space_group": "Cmcm", "property": "relaxed structure and ground state", "method": {"name": "vdW-DF2", "program": "VASP 6.6.1", "in_general": "The crystal is relaxed with density functional theory in VASP, a plane-wave PAW code, using vdW-DF2, a nonlocal van der Waals functional, with spin. DFT starts from a learned potential's guess (PET-MAD or PET-OMat) where that lies near the starting structure, and from the starting structure too where the guess goes far. A few collinear magnetic orders are tried wherever a moment survives, and the relaxation keeps the starting symmetry unless such an order lowers it. All this is at 0 K, for perfectly ordered crystals, without zero-point energy, spin–orbit coupling or a Hubbard U. VASP gives the energies, forces and stresses, and our own optimiser moves the atoms and the cell, with the stress corrected for the finite cutoff.", "caveats": ["Real samples have Mg and Ti partly exchanged. This is the fully ordered structure."]}, "structure": {"cell": {"a": 3.781, "b": 9.934, "c": 10.267}, "sites": [["Mg", "4c", 0, 0.1932, 0.25], ["Ti", "8f", 0, 0.132, 0.5689], ["O", "4c", 0, 0.7817, 0.25], ["O", "8f", 0, 0.0462, 0.1131], ["O", "8f", 0, 0.3143, 0.063]], "relaxed_in": "vdW-DF2", "starting_structure": "a calculated one from the Materials Project", "before_relaxation": {"space_group": "Cmcm", "cell": {"a": 3.741, "b": 9.735, "c": 10.001}, "sites": [["Mg", "4c", 0, 0.1964, 0.25], ["Ti", "8f", 0, 0.1333, 0.5667], ["O", "4c", 0, 0.7832, 0.25], ["O", "8f", 0, 0.0469, 0.1132], ["O", "8f", 0, 0.3134, 0.0621]]}}, "values": {"volume_Å3_per_atom": 12.05, "density_g_per_cm3": 3.45, "formation_energy_eV_per_atom": -3.347, "band_gap_eV": 2.69, "least_direct_gap_eV": 2.75, "magnetic_order": "none"}, "notes_on_the_results": {"notes": ["Relaxed MgTi₂O₅: space group Cmcm, 16 atoms in the primitive cell, 12.05 Å³ per atom, 3.45 g/cm³", "Neighbours: Mg has 6 O (2 at 2.03, 2 at 2.09 and 2 at 2.27 Å). Ti has 6 O at 1.83 to 2.26 Å [TiO₆ octahedron, uneven bonds, angles 76 to 106°]. O1 has 2 Ti at 2.05 Å and 2 Mg at 2.09 Å. O2 has 2 Ti at 1.83 and 2.05 Å and 1 Mg at 2.03 Å. O3 has 3 Ti (2 at 1.97 and 1 at 2.26 Å, the nearest two 148° apart) and 1 Mg at 2.27 Å. The shortest Ti–Ti distance is 2.98 Å, Mg–Ti 3.17 Å and Mg–Mg 3.78 Å.", "Formation energy: −3.347 eV per atom, from hcp Mg (space group P6_3/mmc), hcp Ti (space group P6_3/mmc) and O₂ molecules.", "Magnetism: no moments survive from a start with parallel spins.", "Band gap (vdW-DF2): 2.69 eV, indirect, from a point near k = (0.31, 0.06, 0.06) to the zone-boundary point k = (0, 1, 0). The least direct gap is 2.75 eV, at Γ. Here k is in the reciprocal axes of the conventional cell."]}, "run_times": {"this_calculation": ["VASP, vdW-DF2 single point, 2 runs (16 atoms): 71 s (24 k-points, spin-polarised, light settings) and 81 s (108 k-points) on 32 vCPUs.", "The learned potential PET-OMat, finite-difference Hessian to precondition DFT's relaxation (16 atoms): 10 s on 4 vCPUs (Intel Xeon).", "VASP, vdW-DF2 relaxation (16 atoms, 24 k-points, 5 steps): 3.0 min on 32 vCPUs (Intel Xeon).", "VASP, vdW-DF2 single point with band energies (16 atoms, 48 k-points, bands at 107 k-points): 3.0 min on 32 vCPUs (AMD EPYC).", "Together these used 4.6 vCPU-hours."]}}